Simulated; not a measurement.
{"step": "CCCC* → CCC* + C*", "face": "Al₃Ti(110)", "about": "Part of a survey of atoms and small clusters of C, B, Si and P, some with N or O, which a precursor or co-reactant might leave in the thermal atomic layer deposition of Al3Ti on itself. The slab was cut from the crystal at rev-vdW-DF2's lattice (a = 3.833, c = 8.610 Å), and is 8.1 Å thick, with its lowest 57% of atoms held and Al outermost. In rev-vdW-DF2 it had the lowest surface energy of 23 endings of 9 low-index faces that aren't polar, each in its smallest cell, at chemical potentials midway between those of the film's equilibria with its two neighbouring solids. In rev-vdW-DF2's tests of this slab with Cl, CO and an adatom, a finer k-mesh than the energies' moved an energy of adsorption by up to 0.03 eV (1.9%), a wider cell (where the site was the same) by 0.007 eV (0.5%), and more held layers by 0.07 eV (4.5%), where the percentages are of those energies' mean size.", "method": "Plane-wave PAW DFT in our DFT code. rev-vdW-DF2 made the structures and vibrations, from starts that learned potentials proposed, and r²SCAN+rVV10, optB88-vdW and RPBE are single points on those structures. optB88-vdW is close kin to rev-vdW-DF2, so their agreement shows little, and RPBE has no dispersion, so it binds large fragments too weakly. A star marks what is adsorbed. Each fragment is alone in its cell on a clean face, where a film that grows is crowded and rough. Energies are electronic, with no zero-point energy unless they say so. The slab is Al66Ti18, with its lowest 48 atoms held, in a cell of 1.40 nm² by 22.5 Å, with a dipole correction. Its k-mesh is 2×2 shifted for structures and 3×3 shifted for energies, which are extrapolated from a Gaussian smearing of 0.2 eV. Each energy had a search for lower electronic states. rev-vdW-DF2's also tested for a magnet, and the other methods have spin only where it found one. Wavenumbers are with the slab held still, so by the reduced mass the stretch of a bond to one of its atoms is too low, by up to about half where that atom is much the lighter. Reactants and products are each at their lowest found, and apart, from runs that aren't among those timed here. Atoms count as bonded within 1.22 times the sum of their covalent radii plus 0.1 Å, and hollows of different stacking aren't told apart.", "search": "The learned potential PET-MAD began 18 scans and 40 guesses with the bonds half made, and refined the lowest, which it also tried at 24 other places. Another learned potential climbed from 32 copies of the lowest tops. DFT tried 2 of the lowest paths, and a lower one may exist. Moves between sites and conformers are taken to be faster than the step. One calculator jumped between all these structures, which is the likely cause of any warning on its trajectory's energy.", "known_errors": ["Against 15 barriers of small molecules on Ru, Rh, Ir and NiAl, derived from measurements (three are those of functionals that match molecular beams, one of them RPBE), the mean absolute error was 0.41 eV (46% of the mean size) in rev-vdW-DF2, 0.50 (55%) in r²SCAN+rVV10, 0.35 (39%) in optB88-vdW and 0.16 (18%) in RPBE. On average rev-vdW-DF2 put the 7 from the gas 0.56 eV (77%) too low, the 5 splittings on the surface 0.29 eV (31%) too low and the 3 recombinations 0.28 eV (22%) too high. In rev-vdW-DF2, 29 differences between them of over 0.2 eV (0.87 on average) were 58% off, and 86% had the right sign. So rev-vdW-DF2 missed our pass mark (0.2 eV and 25%, with differences under 50% off and 85% right in sign). RPBE met it. Trends between faces are barely tested. No measured case had a halogen, a precursor or a large ligand, or was on Mo or a silicide.", "No measured case had B, Si, P, a bare cluster or a C–C scission, and the error in an energy of formation grows with each atom.", "A random 162 steps were searched again on PET-MAD alone, about three times as hard and from another seed. In rev-vdW-DF2 its top was over 0.1 eV lower (about 14% of a typical barrier) in 24, and that much higher in 11. Only 10 of the lower ones were converged saddles that lead to the products, and those were at most 0.5 eV lower.", "As a test of the program alone, VASP made r²SCAN+rVV10 single points on the same structures for 1099 steps of smaller fragments without spin. Its barriers differed from our DFT code's by a mean 0.004 eV (0.6% of their mean size), and by at most 0.03."], "outcome": "The top is a saddle that was converged on DFT's forces, with a negative curvature along its mode. DFT relaxations from its two sides gave the structures before and after it. Those could stop at 0.05 eV/Å, so either may be a shelf and no true minimum.", "top_above_the_reactants_eV": {"rev-vdW-DF2": 0.62, "r²SCAN+rVV10": 0.53, "optB88-vdW": 0.55, "RPBE": 0.59, "range": "0.09 eV, 16% of their mean size (0.09 eV without RPBE)"}, "reaction_energy_eV": {"rev-vdW-DF2": -0.61, "r²SCAN+rVV10": -0.9, "optB88-vdW": -0.69, "RPBE": -0.81, "range": "0.29 eV, 39% of their mean size (0.29 eV without RPBE)", "signs": "agree"}, "rates": {"about": "By transition-state theory, at kT/h over the highest in free energy of the top and the two sides, with no tunnelling, diffusion or count of equivalent paths. Where two fragments meet, a constant is per site, and is to be multiplied by both coverages. The adsorbate's atoms vibrate harmonically on a rigid slab, with imaginary modes and those under 50 cm⁻¹ raised to that, which understates the entropy of what is loosely bound.", "°C": [200, 300, 400], "forward": {"rev-vdW-DF2_zero_point_change_to_the_top_eV": -0.04, "rev-vdW-DF2_prefactor_over_the_top_at_300_°C_per_s": "1.1e+13", "log10_rate_constant_per_s": {"rev-vdW-DF2": [6.8, 7.9, 8.7], "r²SCAN+rVV10": [7.7, 8.7, 9.4], "optB88-vdW": [7.6, 8.6, 9.3], "RPBE": [7.1, 8.2, 8.9], "range": [0.9, 0.8, 0.7], "range_without_RPBE": [0.9, 0.8, 0.7]}}, "backward": {"rev-vdW-DF2_zero_point_change_to_the_top_eV": -0.03, "rev-vdW-DF2_prefactor_over_the_top_at_300_°C_per_s": "7.6e+12", "log10_rate_constant_per_s": {"rev-vdW-DF2": [0.1, 2.4, 3.9], "r²SCAN+rVV10": [-2.0, 0.6, 2.5], "optB88-vdW": [0.0, 2.3, 3.9], "RPBE": [-1.8, 0.8, 2.6], "range": [2.1, 1.8, 1.4], "range_without_RPBE": [2.1, 1.8, 1.4]}}}, "in_rev-vdW-DF2": {"apart": {"CCCC*": "C to 2 Al and 1 Ti (×2); C to 1 Al and 1 Ti (×2)", "C*": "C to 3 Al and 1 Ti", "CCC*": "C to 2 Al and 1 Ti (×2); C to 1 Ti"}, "along_the_path": {"before": {"eV_against_the_top_on_the_structures_mesh": -0.36, "parting_C3–C4_Å": 1.54, "bonded": "C to 2 Al and 1 Ti (×2); C to 1 Ti; C to 3 Al and 1 Ti"}, "top": {"eV_against_the_top_on_the_structures_mesh": 0.0, "parting_C3–C4_Å": 2.05, "bonded": "C to 2 Al and 1 Ti (×2); C to 1 Ti; C to 3 Al and 1 Ti"}, "after": {"eV_against_the_top_on_the_structures_mesh": -0.99, "parting_C3–C4_Å": 3.44, "bonded": "C to 2 Al and 1 Ti (×2); C to 1 Ti; C to 5 Al and 1 Ti"}}, "at_the_top": {"bonds_to_the_slab_Å": {"C1–Al(s)": [1.98, 2.0], "C1–Ti(s)": [2.45], "C2–Ti(s)": [2.33], "C3–Al(s)": [2.02, 2.04], "C3–Ti(s)": [2.45], "C4–Ti(s)": [1.94], "C4–Al(s)": [1.99, 1.99, 2.04]}, "own_bonds_Å": {"C1–C2": 1.31, "C2–C3": 1.33}, "bader_charge_e": -4.68, "bader_charges_e": {"C1": -1.25, "C2": -0.38, "C3": -1.03, "C4": -2.03}, "work_function_eV": {"clean": 4.3, "with_it": 4.22}, "d_band_centre_of_the_bonded_atoms_when_clean_eV": 1.23, "largest_move_of_a_slab_atom_Å": 0.77, "wavenumbers_cm-1": "269i 285 328 359 384 431 494 499 587 640 1204 1675", "structure_Å": "C1 0.00 0.00 0.90; C2 0.07 -1.29 1.11; C3 0.18 -2.59 0.80; C4 1.39 -2.50 -0.84; Ti(s) -0.01 -1.22 -1.22; Al(s) 1.49 1.08 0.10; Al(s) -1.50 1.03 0.11; Al(s) -1.45 -3.53 0.04; Al(s) 1.62 -3.99 0.46; Al(s) 1.34 -3.50 -2.62; Al(s) 2.80 -1.13 -1.13"}}, "notes_on_the_results": {"doubts": ["The top moves an atom of the slab by 0.77 Å, so it doesn't simply lie on the face as that was cut."]}, "run_times": ["a search for a fragment's poses with the learned potential PET-MAD (88 atoms): 559 s on 16 vCPUs (AMD EPYC).", "a search for a step's saddles with the learned potential PET-MAD (88 atoms): 445 s on 16 vCPUs (AMD EPYC).", "rev-vdW-DF2 search for a saddle and its ends in our DFT code, with the learned potential PET-MAD choosing the steps (88 atoms): 1,150 s on 16 vCPUs (Intel Xeon).", "rev-vdW-DF2 relaxation of a slab in our DFT code (84 atoms): 22 s on 16 vCPUs (AMD EPYC).", "rev-vdW-DF2 single point on a slab in our DFT code, with a search for lower electronic states, 3 runs (84 to 88 atoms): 23 to 285 s each on 16 vCPUs (AMD EPYC).", "r²SCAN+rVV10 single point on a slab in our DFT code, with a search for lower electronic states, 2 runs (84 to 88 atoms): 110 to 150 s each on 16 vCPUs (AMD EPYC, Intel Xeon).", "optB88-vdW single point on a slab in our DFT code, with a search for lower electronic states, 2 runs (84 to 88 atoms): 33 to 43 s each on 16 vCPUs (AMD EPYC).", "RPBE single point on a slab in our DFT code, with a search for lower electronic states, 2 runs (84 to 88 atoms): 31 to 42 s each on 16 vCPUs (AMD EPYC, Intel Xeon).", "searches for saddles and their ends with a learned potential, and not DFT (88 atoms): 24 s on one shared H100.", "rev-vdW-DF2 force constants of an adsorbate by finite differences in our DFT code (88 atoms): 230 s on 16 vCPUs (AMD EPYC)."]}